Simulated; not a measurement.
{"formula": "Tl2SrO2", "space_group": "R-3m", "property": "band gap", "method": {"name": "HSE06, without phonons or spin–orbit coupling, but for the values that name the coupling", "program": "dft", "known_error": "In our tests on 150 semiconductors to which it gave 1 to 4 eV, HSE06 missed the measured gap by 0.3 eV on average, and was up to about 1 eV too narrow in ionic ones."}, "notes": ["HSE06's band edges were sought on its k-mesh, at points where the ground state's bands lie at or near their edges, and where its own levels pointed to a narrower gap. So a place that symmetry doesn't fix is usually taken from those bands, and is only rough.", "The change that spin–orbit coupling makes to the gap is from HSE06 made self-consistent with it.", "In our tests on 16 gaps under 4 eV, HSE06 with the coupling was 0.2 eV narrower than measured on average, and it can be 1 eV narrower in an ionic crystal.", "Coordinates of k are in the reciprocal axes of the conventional cell."], "structure": {"cell": {"a": 3.597, "c": 27.438}, "sites": [["Tl", "6c", 0, 0, 0.2261], ["Sr", "3a", 0, 0, 0], ["O", "6c", 0, 0, 0.3851]], "relaxed_in": "r²SCAN+rVV10", "starting_structure": "a calculated one from the Alexandria database"}, "values": {"band_gap_eV": 2.42, "gap_type": "indirect", "valence_top_at": "near k = (0.42, 0, 1.04)", "conduction_bottom_at": "Γ", "least_direct_gap_eV": 2.62, "least_direct_gap_at": "Γ", "band_gap_with_spin_orbit_eV": 2.33, "least_direct_gap_with_spin_orbit_eV": 2.55}, "ground_state": {"method": "r²SCAN+rVV10", "program": "dft", "energy_above_hull_meV_per_atom": 0, "band_gap_eV": 1.97, "band_gap_with_spin_orbit_eV": 1.89, "magnetic_order": "none"}, "run_times": {"this_property": ["HSE06 single point with band energies, 2 runs (5 atoms): 6 s (49 k-points, bands at 1 k-point) and 13 s (100 k-points, bands at 5 k-points) on 16 vCPUs (AMD EPYC).", "HSE06+SOC single point with band energies (5 atoms, 49 k-points, bands at 1 k-point): 21 s on 16 vCPUs (Intel Xeon).", "Together these used 11 vCPU-minutes."]}}